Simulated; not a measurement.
{"formula": "V4Au2CN", "space_group": "P-3m1", "property": "magnetic moments under pressure", "method": {"name": "r²SCAN, from cells of slightly less and more volume with the shape and atoms relaxed, at 0 K", "program": "dft", "known_error": "In our tests of r²SCAN on three strongly magnetic metals, the net moment's fall with pressure was within 12% of the measured one in two of them, but three times too small in YFe₂, and in 29 crystals whose d ln m/d ln V was 1 or more, another meta-GGA found no magnetic order in half, and typically differed by a factor of two in the rest."}, "notes": ["The values leave out spin–orbit coupling."], "caution": "The crystal's structure or ground state is in some doubt; see the notes after the results.", "values": {"log_moment_slope_with_log_volume": 6.76, "hydrostatic_bulk_modulus_GPa": 190}, "structure": {"cell": {"a": 2.939, "c": 13.193}, "sites": [["V", "2d", "1/3", "2/3", 0.0807], ["V", "2d", "1/3", "2/3", 0.4214], ["Au", "2d", "1/3", "2/3", 0.7491], ["C", "1a", 0, 0, 0], ["N", "1b", 0, 0, 0.5]], "relaxed_in": "r²SCAN", "starting_structure": "a calculated one from the Open Quantum Materials Database"}, "ground_state": {"method": "r²SCAN", "program": "dft", "energy_above_hull_meV_per_atom": 49, "magnetic_order": "antiferromagnetic"}, "notes_on_the_results": {"notes": ["With 2% less and more volume (steps of 0.02 in ln V), and the shape and atoms relaxed, in the same magnetic order, the pressure changes by +4.00 and −3.61 GPa, which is a bulk modulus of 190 GPa. Each 1% of volume changes a by 0.34% and c by 0.31%.", "The integral of the spin density's size, which is 0.27 μB per atom, changes by −14.90% when squeezed and by +12.13% when stretched, so d ln m/d ln V is 6.76.", "The remaining notes are on the crystal's structure and ground state.", "DFT often gives a metal weak moments that the real one lacks, so this one's may not be real."]}, "run_times": {"this_property": ["r²SCAN relaxation in a fixed cell, 7 runs (8 atoms, 972 k-points, spin-polarised): from 22 s (2 steps) to 41 s (4 steps) on 16 vCPUs (AMD EPYC), summing to 3.4 min."]}}